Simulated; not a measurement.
{"formula": "Ag6V2O5(AsO4)2", "space_group": "C2/c", "property": "lattice thermal conductivity", "of": {"temperature_K": 300}, "method": {"name": "the phonons' Boltzmann equation with three-phonon, four-phonon and isotope scattering, and wave-like tunnelling between branches, on forces from r²SCAN", "program": "The DFT code, phono3py 4.13 and FourPhonon 1.3, with our own scripts for the force constants", "known_error": "In our tests near 300 K, some in PBEsol, crystals that were too anharmonic for this method or had imaginary modes came out at 0.3 to 4 times the measured value."}, "notes": ["The crystal is taken as perfectly ordered, and any mixing of its elements on one kind of site, as in a solid solution, would usually lower the conductivity, and greatly if their masses differ widely.", "An element's sites are numbered in the order in which the structure lists them.", "Wavevectors q are in the reciprocal axes of the conventional cell.", "The remaining notes are on the crystal's structure and ground state.", "r²SCAN puts Cu's and Ag's filled d levels too high, so such a compound's gap is typically 0.8 to 1.5 eV too narrow, and can close."], "caution": "Some of these results are doubtful; see the notes after them.", "structure": {"cell": {"a": 18.804, "b": 5.377, "c": 12.987, "beta": 112.18}, "sites": [["Ag", "8f", 0.0014, 0.0222, 0.3887], ["Ag", "8f", 0.2002, 0.019, 0.457], ["Ag", "8f", 0.2069, 0.0181, 0.2021], ["V", "8f", 0.0912, 0.465, 0.7704], ["As", "8f", 0.1203, 0.5003, 0.5386], ["O", "4e", 0, 0.3753, 0.25], ["O", "8f", 0.0676, 0.4118, 0.1136], ["O", "8f", 0.0881, 0.3419, 0.9159], ["O", "8f", 0.1028, 0.1706, 0.7386], ["O", "8f", 0.1154, 0.1886, 0.5193], ["O", "8f", 0.1741, 0.3873, 0.3245], ["O", "8f", 0.2119, 0.4017, 0.1084]], "relaxed_in": "r²SCAN", "starting_structure": "a calculated one from the Materials Project"}, "values": {"conductivity_W_per_m_K": null}, "ground_state": {"method": "r²SCAN", "program": "dft", "energy_above_hull_meV_per_atom": 4, "magnetic_order": "none"}, "notes_on_the_results": {"notes": ["The conductivity isn't settled, since at 300 K the calculated widths of its phonons are on average 9.0% of their frequencies, and we trust this perturbation theory only up to 8%. The fitted force constants give no imaginary phonon.", "The solution itself came to 0.80 W/(m K), as a mean over directions. That and the figures below may be far off, and count as no values. In our tests, crystals that were too anharmonic mostly came out at 0.4 to 0.9 times their measured conductivities, but CuI at 4 times. The force constants were fitted to the forces in 70 randomly displaced supercells, with Born charges found by perturbation theory with r²SCAN.", "By direction, the solution came to 0.80 W/(m K) along a, 0.51 along b and 1.17 along c, and its principal values are 0.51, 0.72 and 1.17. The lowest lies along b.", "The heat capacity is 2.48 MJ/(m³ K). In displacements as large as classical thermal motion's, the cubic forces are 18% of the harmonic ones. The strongest bonds set that figure, which says little of a loosely held atom. Over all the modes, most of which carry little heat, the phonons' widths are on average 9.0% of their frequencies. Four-phonon collisions make 20% of the scattering of those that carry the heat.", "Half of the heat is carried by phonons below 97 cm⁻¹, and nine tenths below 439, in a spectrum that reaches 908 and whose widest gap runs from 530 to 617. Half is carried by free paths of over 0.71 nm, in modes that hold 6.5% of the heat capacity. Half is carried by phonons that are faster than 1.2 km/s, and half by those that live longer than 0.51 ps. These medians follow whichever modes still carry the heat, so more scattering can raise them. Those figures are of the mean over directions. In the worst one, half of the heat is carried by modes that hold 2.0% of the heat capacity, and the carriers' velocities have a median component that way of 0.69 km/s, and their lifetimes a median of 0.98 ps. In the best, those are 4.1%, 1.2 km/s and 0.38 ps.", "By frequency, in steps of 100 cm⁻¹ from zero, the shares of the heat are 51, 21, 13, 4, 3, 0 and 4%, with 3% above 700. By branch, counted from the lowest at each wavevector, the first 6 carry 11, 12, 1, 2, 2 and 1%, and the other 132 together 72%.", "These are the 8 modes with the largest shares of the heat on this mesh of 90 wavevectors, each with its number of equivalent wavevectors, its frequency, speed and lifetime, and their joint share: branch 2 at q = (0, 0, 1/3), ×2, 17 cm⁻¹, 1.7 km/s, 7.2 ps, 2.2%; branch 2 at q = (1/3, 0, 0), ×2, 10 cm⁻¹, 1.5 km/s, 12 ps, 1.9%; branch 1 at q = (1/3, 0, 0), ×2, 9 cm⁻¹, 1.5 km/s, 12 ps, 1.8%; branch 2 at q = (1/3, 1/5, 0), ×4, 20 cm⁻¹, 1.3 km/s, 4.0 ps, 1.7%; branch 2 at q = (1/3, 0, −1/3), ×2, 17 cm⁻¹, 1.7 km/s, 4.8 ps, 1.5%; branch 1 at q = (0, 0, 1/3), ×2, 13 cm⁻¹, 1.6 km/s, 5.5 ps, 1.4%; branch 1 at q = (1/3, 0, −1/3), ×2, 12 cm⁻¹, 1.3 km/s, 6.8 ps, 1.4%; branch 1 at q = (0, 1/5, 1/3), ×4, 21 cm⁻¹, 1.3 km/s, 3.2 ps, 1.3%. The modes nearest Γ also stand for the longer waves that the mesh misses, so their shares, and those of the lowest frequencies, depend on the mesh. The four-phonon rates are sampled at random, so the lifetime and share of a mode that is scattered mostly that way can be far off.", "It would be 9% higher without four-phonon scattering, the same with one isotope of each element, and the same by relaxation times, which treat every collision as resisting the flow. Tunnelling between modes gives 71% of it, or 0.57 W/(m K), which is left out of the shares of the heat above. Our own correction for the longest sound waves, which phono3py's mesh samples poorly, gives 2% of the conductivity. In grains of 100 nm, whose walls scatter every phonon, it is 0.79 W/(m K), or 99% as much. That includes 0.57 W/(m K) of tunnelling, which was calculated again with the walls' scattering added to the modes' widths. Of the heat in those grains, tunnelling aside, half is carried below 100 cm⁻¹ and nine tenths below 466, and the lowest three branches carry 22%. With tunnelling, the conductivity within such a grain is 0.79 W/(m K) along a, 0.51 along b and 1.16 along c. Tunnelling isn't calculated again for the mean values without four-phonon scattering and with one isotope of each element, but is held at 0.57 W/(m K).", "By the fitted force constants, the lowest optical mode at Γ is 24 cm⁻¹, moving the atoms mostly along c, with 96% of its kinetic energy on Ag (73% on Ag1 and 13% on Ag2); and the lowest mode of the waves that double the cell, at the zone-boundary point q = (1, 0, 0), is 20 cm⁻¹, moving the atoms mostly along c, with 84% of its kinetic energy on Ag (83% on Ag1). Under 40 cm⁻¹ the fit can be off by tens of cm⁻¹, and can hide a weak instability. A mode can be low because its atoms are heavy, so these shares needn't show which atom is held most loosely.", "At 300 K its phonons are strongly damped. Heat then also shifts their frequencies, which is left out, and can change the value by a third or more.", "A separate calculation of its harmonic spectrum, by frozen waves, found no imaginary mode at its own wavevectors."]}, "run_times": {"this_property": ["Drawing of randomly displaced supercells: 5 s on 4 vCPUs (AMD EPYC).", "r²SCAN single point, 74 runs: from 30 s (138 atoms, 3 k-points) to 5.1 min (230 atoms, 12 k-points) on 16 vCPUs, summing to 2.1 h.", "r²SCAN DFPT permittivity and Born charges with their ground state (46 atoms, 36 k-points, further k-points of its own for the field's response): 2.8 min on 16 vCPUs (Intel Xeon).", "phono3py and FourPhonon, phonon Boltzmann transport with three-phonon scattering and randomly sampled four-phonon processes, after a fit of force constants to given forces (46 atoms, 90 three-phonon q-points): 20 min on 16 vCPUs (Intel Xeon).", "Together these used 39 vCPU-hours."]}}